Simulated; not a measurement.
{"material": "Ga on Ga₂AsP(001)", "family": "semiconductors under one contact", "design": {"semiconductor": "Ga2AsP", "face": "(001)", "contact": "Ga"}, "name": "Ga on Ga₂AsP(001)", "semiconductor": "Ga2AsP", "semiconductor_face": "(001)", "contact": "Ga", "contact_structure": "α-gallium", "contact_space_group": "Cmce", "spin": "none, so any magnetic order is left out", "terminating_element": null, "segregated_element": null, "method": "Periodic cells of alternating semiconductor and contact, each with two interfaces and its own orientation of the contact, which takes the strain. The learned potential PET-MAD chose each cell's endings and arrangement. Our DFT code then relaxed all but the semiconductor's middle in r²SCAN (PAW, 480 eV). A barrier joins r²SCAN's Fermi level to the bulk's HSE06 band edges through the electrostatic potential in that middle, with spin–orbit coupling in the valence edge. It and the interface energy are means of the cell's two interfaces. The interface energy is against the bulk semiconductor and the strained contact, whose strain energy is the learned potential's, at the chemical potentials given, which are in the middle of any range that is left free, and against the pure element for any added atoms. That with no reservoir has each cell at the potentials that favour it least, of those that the two crystals allow with the difference between the two mixed elements held as given. A relaxation has settled once its forces are under 0.12 eV/Å and the next step promises under 0.03 eV, or once they are under 0.35 eV/Å and two steps have gained under 0.03 eV.", "check_against_measurements": {"summary": "The calculated electron barriers were compared with 84 published values, for cleanly laid metals and a few silicides on 16 semiconductors, and their difference between two semiconductors under one contact was 0.42 eV off (root mean square), or 0.38 eV without two partly finished cases. Diamond, SiC, GaN and ZnO were then set aside, as their barriers had been 0.6 to 1.2 eV off in separate checks of changing the contact, and on the other eleven it was 0.30 eV off, against 0.58 eV for predicting none, with barriers that were 0.16 eV too low on average, and nearly 0.4 eV on ZnS, ZnTe and CdTe. The difference between two contacts on one III–V crystal was worse than predicting none, and so was that between two nitrides or other such compounds on Si or Ge. On Ge, counting a later comparison, six of the seven contacts that were calculated under 0.35 eV measure 0.49 to 0.60. The ordered alloys, InAs, GaSb, AlSb, AlP, BP, BAs, BeTe, CdSe, the polar faces of CdS, compound contacts on any of these but Si and Ge, hole barriers, interface energies and the effect of changing the face are unchecked.", "properties": {"electron barrier": {"bar": "missed, with an error in a change of 0.42 eV, against a bar of 0.40 and 1.50 for predicting no change, once two partly finished cases are counted", "least_change_taken_as_resolved": "0.45 eV"}}, "failed": {"a barrier's change between two contacts on one III–V crystal": "an error in a change of 0.22 eV, against a bar of 0.40 and 0.17 for predicting no change", "a barrier's change between two nitrides or other such compounds on Si or Ge": "an error in a change of 0.36 eV, against a bar of 0.40 and 0.26 for predicting no change"}}, "notes": ["arsenic's chemical potential is against its layers as r²SCAN relaxed them, which lie much further apart than in grey arsenic", "every interface is clean and at 0 K; the search lets the outer 3 to 4 Å of each crystal mix, which for a reactive metal can take up most or all of the contact, as that may be only 11 Å thick", "the search is short and can miss the lowest arrangement, and the barriers have no image lowering or band bending", "the k-mesh is shifted to leave out the zone's centre, so states at a band's very edge aren't sampled; a negative barrier means that the Fermi level lies in the band, and its size is rough", "VASP supplied the band edges' small steps from the k-mesh to the true extrema, and the spin–orbit shift", "the two mixed elements' chemical potentials differ as the energies of formation of GaAs and GaP do, or as nearly as the contact allows", "Ga₂AsP is an ordered crystal, which stands for the alloy with equal parts"], "caution": "Some of these results are doubtful; see the notes after them.", "electron_barrier_eV": 1.22, "hole_barrier_eV": 0.59, "hse06_band_gap_eV": 1.81, "interface_energy_J_per_m2": 0.7, "interface_energy_with_no_reservoir_J_per_m2": 0.7, "values_are": "means over the cells", "cells_without_a_result": 0, "barrier_standard_error_eV": 0.07, "barrier_standard_error_is": "from the 0.14 eV by which such a contact's cells usually scatter", "chemical_potentials_against_the_elements_eV": {"Ga": 0.0, "As": -0.89, "P": -1.03}, "cells": [{"contact_face": "(010)", "contact_strains_percent": [-1.6, -2.9], "area_angstrom2": 77.2, "formula": "As25Ga112P20", "electron_barrier_eV": 1.33, "hole_barrier_eV": 0.48, "interface_energy_J_per_m2": 0.72, "k_mesh": [4, 4, 1], "largest_force_eV_per_angstrom": 0.058, "relaxation_settled": true, "thickest_mixed_layer_angstrom": 0.0, "contact_atoms": 61, "contact_atoms_over_3.6_angstrom_from_the_semiconductors": 42, "structure_from_the_learned_potential": {"lattice_angstrom": [[-7.861, 3.931, 0.0], [-3.93, -7.861, 0.0], [0.778, -0.7, 42.382]], "species": ["Ga", "Ga", "Ga", "Ga", "Ga", "Ga", "Ga", "Ga", "Ga", "Ga", "Ga", "Ga", "Ga", "Ga", "Ga", "Ga", "Ga", "Ga", "Ga", "Ga", "As", "As", "As", "As", "As", "Ga", "Ga", "Ga", "Ga", "Ga", "P", "P", "P", "P", "P", "Ga", "Ga", "Ga", "Ga", "Ga", "As", "As", "As", "As", "As", "Ga", "Ga", "Ga", "Ga", "Ga", "P", "P", "P", "P", "P", "Ga", "Ga", "Ga", "Ga", "Ga", "As", "As", "As", "As", "As", "Ga", "Ga", "Ga", "Ga", "Ga", "P", "P", "P", "P", "P", "Ga", "Ga", "Ga", "Ga", "Ga", "As", "As", "As", "As", "As", "Ga", "Ga", "Ga", "Ga", "Ga", "P", "P", "P", "P", "P", "Ga", "Ga", "Ga", "Ga", "Ga", "As", "As", "As", "As", "As", "Ga", "Ga", "Ga", "Ga", "Ga", "Ga", "Ga", "Ga", "Ga", "Ga", "Ga", "Ga", "Ga", "Ga", "Ga", "Ga", "Ga", "Ga", "Ga", "Ga", "Ga", "Ga", "Ga", "Ga", "Ga", "Ga", "Ga", "Ga", "Ga", "Ga", "Ga", "Ga", "Ga", "Ga", "Ga", "Ga", "Ga", "Ga", "Ga", "Ga", "Ga", "Ga", "Ga", "Ga", "Ga", "Ga", "Ga", "Ga", "Ga", "Ga", "Ga", "Ga"], "cartesian_positions_angstrom": [[-7.891, 0.051, -15.073], [-5.899, -4.352, -14.89], [-3.462, -2.539, -14.754], [-8.452, -5.339, -14.561], [-4.647, -6.852, -14.57], [-5.868, -1.538, -14.596], [-9.729, -1.895, -14.42], [-7.405, 2.519, -14.335], [-3.595, 0.121, -14.497], [-7.566, -3.066, -13.399], [-3.914, -4.67, -13.297], [-9.475, 0.561, -13.002], [-5.914, 0.506, -12.977], [-1.81, -0.675, -12.83], [-9.734, -4.008, -12.592], [-3.919, -0.028, -11.334], [-7.812, 0.072, -11.197], [-0.008, -0.024, -11.133], [-4.659, -4.032, -11.065], [-7.212, -3.878, -11.046], [-3.978, -1.996, -9.84], [-7.82, -5.918, -9.818], [-7.839, -1.912, -9.749], [-7.835, 1.964, -9.69], [-3.969, -5.923, -9.699], [-2.005, -1.993, -8.338], [-5.881, -1.912, -8.295], [-5.847, 1.98, -8.309], [-9.821, -1.956, -8.315], [-5.92, -5.954, -8.263], [-9.811, -3.922, -6.964], [-1.974, -3.934, -6.963], [-5.901, -3.927, -6.975], [-5.879, 0.027, -6.943], [-1.984, -0.048, -6.944], [-7.861, -3.931, -5.61], [-7.861, 0.0, -5.61], [-3.93, -3.931, -5.61], [-3.93, 0.0, -5.61], [0.0, 0.0, -5.61], [-7.861, -1.965, -4.171], [-7.861, 1.965, -4.171], [-3.93, -1.965, -4.171], [-3.93, 1.965, -4.171], [-3.93, -5.896, -4.171], [-9.826, -1.965, -2.731], [-1.965, -1.965, -2.731], [-5.896, -1.965, -2.731], [-5.896, 1.965, -2.731], [-5.896, -5.896, -2.731], [-9.826, -3.931, -1.39], [-1.965, -3.931, -1.39], [-5.896, -3.931, -1.39], [-5.896, 0.0, -1.39], [-1.965, 0.0, -1.39], [-7.861, -3.931, -0.048], [-7.861, 0.0, -0.048], [-3.93, -3.931, -0.048], [-3.93, 0.0, -0.048], [0.0, 0.0, -0.048], [-7.861, -1.965, 1.39], [-7.861, 1.965, 1.39], [-3.93, -1.965, 1.39], [-3.93, 1.965, 1.39], [-3.93, -5.896, 1.39], [-9.826, -1.965, 2.83], [-1.965, -1.965, 2.83], [-5.896, -1.965, 2.83], [-5.896, 1.965, 2.83], [-5.896, -5.896, 2.83], [-9.826, -3.931, 4.172], [-1.965, -3.931, 4.172], [-5.896, -3.931, 4.172], [-5.896, 0.0, 4.172], [-1.965, 0.0, 4.172], [-7.861, -3.931, 5.513], [-7.861, 0.0, 5.513], [-3.93, -3.931, 5.513], [-3.93, 0.0, 5.513], [0.0, 0.0, 5.513], [-7.873, -1.963, 6.945], [-7.858, 1.963, 6.953], [-3.916, -1.968, 6.948], [-3.927, 1.965, 6.952], [-3.942, -5.894, 6.958], [-5.896, -1.971, 8.356], [-5.889, 1.964, 8.388], [-9.836, -1.941, 8.391], [-1.954, -1.972, 8.401], [-5.907, -5.901, 8.408], [-5.853, -0.023, 9.707], [-9.851, -3.917, 9.723], [-5.938, -3.913, 9.723], [-1.956, -0.014, 9.764], [-9.819, 0.007, 9.761], [-3.98, -3.895, 11.056], [-7.788, -0.006, 11.056], [-7.911, -3.897, 11.076], [-3.92, -0.051, 11.107], [-11.78, -3.922, 11.12], [-3.954, 1.964, 12.479], [-3.931, -5.832, 12.53], [-7.782, 1.938, 12.52], [-7.917, -1.943, 12.55], [-3.924, -2.009, 12.61], [-5.941, -5.825, 13.875], [-9.858, -1.151, 13.849], [-1.857, -2.574, 13.852], [-5.833, 1.872, 14.002], [-5.968, -2.125, 13.996], [-6.649, -3.98, 15.752], [-9.485, -4.314, 15.832], [-5.811, -0.142, 15.6], [-2.028, 1.09, 16.134], [-1.477, -1.606, 16.079], [-10.477, -1.812, 16.15], [-8.274, -0.266, 16.436], [-11.72, -3.808, 17.393], [-3.592, -0.718, 17.373], [-5.76, -2.147, 17.466], [-8.03, -5.882, 17.5], [-4.764, -4.736, 17.476], [-6.758, 1.626, 17.469], [-8.337, -2.631, 17.581], [-2.597, -3.361, 17.654], [-7.122, 0.906, 19.859], [-9.008, -3.048, 19.954], [-3.23, -0.996, 19.885], [-5.109, -4.992, 19.939], [-5.895, -1.468, 19.925], [-7.759, -5.398, 19.943], [-9.784, 0.552, 20.023], [-11.668, -3.44, 19.875], [-4.869, 0.496, 21.422], [-6.806, -3.446, 21.486], [-8.756, 2.497, 21.394], [-10.729, -1.474, 21.391], [-6.096, 2.843, 21.421], [-8.095, -1.048, 21.428], [-2.162, 0.904, 21.376], [-4.19, -2.973, 21.414], [-5.108, -0.052, 23.834], [-7.145, -3.973, 23.902], [-8.979, 1.93, 23.813], [-10.99, -2.041, 23.796], [-3.793, -2.405, 23.787], [-5.865, -6.376, 23.779], [-7.78, -0.485, 23.844], [-9.777, -4.42, 23.849], [-2.835, -0.477, 25.316], [-4.798, -4.403, 25.148], [-6.807, 1.463, 25.417], [-8.812, -2.429, 25.425], [-4.173, 1.89, 25.344], [-6.052, -2.031, 25.308], [-8.081, 3.917, 25.333], [-9.997, -0.017, 25.297]]}, "structure_relaxed_in_r2scan": {"lattice_angstrom": [[-7.861, 3.931, 0.0], [-3.93, -7.861, 0.0], [0.819, -0.686, 42.489]], "species": ["Ga", "Ga", "Ga", "Ga", "Ga", "Ga", "Ga", "Ga", "Ga", "Ga", "Ga", "Ga", "Ga", "Ga", "Ga", "Ga", "Ga", "Ga", "Ga", "Ga", "As", "As", "As", "As", "As", "Ga", "Ga", "Ga", "Ga", "Ga", "P", "P", "P", "P", "P", "Ga", "Ga", "Ga", "Ga", "Ga", "As", "As", "As", "As", "As", "Ga", "Ga", "Ga", "Ga", "Ga", "P", "P", "P", "P", "P", "Ga", "Ga", "Ga", "Ga", "Ga", "As", "As", "As", "As", "As", "Ga", "Ga", "Ga", "Ga", "Ga", "P", "P", "P", "P", "P", "Ga", "Ga", "Ga", "Ga", "Ga", "As", "As", "As", "As", "As", "Ga", "Ga", "Ga", "Ga", "Ga", "P", "P", "P", "P", "P", "Ga", "Ga", "Ga", "Ga", "Ga", "As", "As", "As", "As", "As", "Ga", "Ga", "Ga", "Ga", "Ga", "Ga", "Ga", "Ga", "Ga", "Ga", "Ga", "Ga", "Ga", "Ga", "Ga", "Ga", "Ga", "Ga", "Ga", "Ga", "Ga", "Ga", "Ga", "Ga", "Ga", "Ga", "Ga", "Ga", "Ga", "Ga", "Ga", "Ga", "Ga", "Ga", "Ga", "Ga", "Ga", "Ga", "Ga", "Ga", "Ga", "Ga", "Ga", "Ga", "Ga", "Ga", "Ga", "Ga", "Ga", "Ga", "Ga", "Ga"], "cartesian_positions_angstrom": [[-7.884, 0.128, -15.07], [-5.859, -4.322, -14.916], [-3.472, -2.562, -14.836], [-8.431, -5.365, -14.635], [-4.652, -6.849, -14.622], [-5.863, -1.517, -14.649], [-9.709, -1.894, -14.432], [-7.323, 2.606, -14.34], [-3.573, 0.108, -14.56], [-7.59, -3.107, -13.459], [-3.889, -4.664, -13.297], [-9.486, 0.606, -12.996], [-5.9, 0.529, -12.972], [-1.837, -0.621, -12.812], [-9.67, -4.038, -12.444], [-3.911, -0.027, -11.288], [-7.831, 0.073, -11.191], [-0.025, -0.034, -11.116], [-4.643, -4.02, -11.068], [-7.205, -3.873, -11.053], [-3.985, -1.995, -9.813], [-7.834, -5.911, -9.801], [-7.85, -1.91, -9.745], [-7.846, 1.956, -9.667], [-3.974, -5.922, -9.689], [-2.013, -1.992, -8.321], [-5.896, -1.911, -8.281], [-5.854, 1.98, -8.294], [-9.828, -1.953, -8.305], [-5.921, -5.956, -8.253], [-9.813, -3.919, -6.959], [-1.974, -3.932, -6.955], [-5.902, -3.928, -6.966], [-5.881, 0.028, -6.933], [-1.985, -0.046, -6.935], [-7.861, -3.931, -5.61], [-7.861, 0.0, -5.61], [-3.93, -3.931, -5.61], [-3.93, 0.0, -5.61], [0.0, 0.0, -5.61], [-7.861, -1.965, -4.171], [-7.861, 1.965, -4.171], [-3.93, -1.965, -4.171], [-3.93, 1.965, -4.171], [-3.93, -5.896, -4.171], [-9.826, -1.965, -2.731], [-1.965, -1.965, -2.731], [-5.896, -1.965, -2.731], [-5.896, 1.965, -2.731], [-5.896, -5.896, -2.731], [-9.826, -3.931, -1.39], [-1.965, -3.931, -1.39], [-5.896, -3.931, -1.39], [-5.896, 0.0, -1.39], [-1.965, 0.0, -1.39], [-7.861, -3.931, -0.048], [-7.861, 0.0, -0.048], [-3.93, -3.931, -0.048], [-3.93, 0.0, -0.048], [0.0, 0.0, -0.048], [-7.861, -1.965, 1.39], [-7.861, 1.965, 1.39], [-3.93, -1.965, 1.39], [-3.93, 1.965, 1.39], [-3.93, -5.896, 1.39], [-9.826, -1.965, 2.83], [-1.965, -1.965, 2.83], [-5.896, -1.965, 2.83], [-5.896, 1.965, 2.83], [-5.896, -5.896, 2.83], [-9.826, -3.931, 4.172], [-1.965, -3.931, 4.172], [-5.896, -3.931, 4.172], [-5.896, 0.0, 4.172], [-1.965, 0.0, 4.172], [-7.861, -3.931, 5.513], [-7.861, 0.0, 5.513], [-3.93, -3.931, 5.513], [-3.93, 0.0, 5.513], [0.0, 0.0, 5.513], [-7.871, -1.961, 6.939], [-7.858, 1.963, 6.947], [-3.913, -1.968, 6.944], [-3.926, 1.965, 6.948], [-3.94, -5.894, 6.954], [-5.894, -1.97, 8.345], [-5.891, 1.965, 8.378], [-9.832, -1.939, 8.385], [-1.951, -1.973, 8.396], [-5.904, -5.905, 8.402], [-5.856, -0.022, 9.686], [-9.844, -3.917, 9.702], [-5.935, -3.912, 9.702], [-1.949, -0.015, 9.752], [-9.814, 0.01, 9.75], [-3.983, -3.894, 11.03], [-7.782, -0.006, 11.042], [-7.906, -3.905, 11.044], [-3.923, -0.054, 11.074], [-11.766, -3.922, 11.093], [-3.944, 1.955, 12.439], [-3.922, -5.832, 12.496], [-7.765, 1.952, 12.494], [-7.917, -1.958, 12.514], [-3.936, -2.002, 12.577], [-5.929, -5.861, 13.836], [-9.844, -1.16, 13.831], [-1.858, -2.566, 13.801], [-5.813, 1.871, 13.986], [-5.981, -2.123, 13.967], [-6.567, -4.0, 15.726], [-9.453, -4.304, 15.808], [-5.781, -0.16, 15.553], [-2.075, 1.102, 16.112], [-1.563, -1.582, 16.03], [-10.426, -1.846, 16.123], [-8.245, -0.266, 16.443], [-11.787, -3.752, 17.406], [-3.665, -0.686, 17.384], [-5.819, -2.16, 17.474], [-8.058, -5.872, 17.545], [-4.717, -4.76, 17.495], [-6.81, 1.706, 17.455], [-8.319, -2.654, 17.619], [-2.562, -3.358, 17.647], [-7.131, 0.887, 19.83], [-9.049, -3.056, 19.955], [-3.245, -1.0, 19.886], [-5.138, -5.005, 19.943], [-5.888, -1.488, 19.917], [-7.761, -5.386, 19.957], [-9.784, 0.558, 20.021], [-11.672, -3.435, 19.878], [-4.894, 0.5, 21.442], [-6.822, -3.44, 21.527], [-8.761, 2.5, 21.412], [-10.715, -1.47, 21.43], [-6.097, 2.834, 21.451], [-8.091, -1.058, 21.449], [-2.183, 0.888, 21.413], [-4.189, -3.0, 21.445], [-5.117, -0.058, 23.849], [-7.151, -4.0, 23.936], [-8.986, 1.923, 23.827], [-11.001, -2.04, 23.835], [-3.785, -2.405, 23.812], [-5.811, -6.386, 23.811], [-7.761, -0.452, 23.853], [-9.762, -4.408, 23.871], [-2.844, -0.46, 25.365], [-4.8, -4.379, 25.213], [-6.809, 1.466, 25.506], [-8.776, -2.414, 25.513], [-4.168, 1.878, 25.398], [-6.047, -2.025, 25.376], [-8.074, 3.888, 25.406], [-9.986, -0.043, 25.332]]}}, {"contact_face": "(001)", "contact_strains_percent": [5.6, 3.5], "area_angstrom2": 92.7, "formula": "As30Ga120P24", "electron_barrier_eV": 1.05, "hole_barrier_eV": 0.76, "interface_energy_J_per_m2": 0.63, "k_mesh": [4, 2, 1], "largest_force_eV_per_angstrom": 0.036, "relaxation_settled": true, "thickest_mixed_layer_angstrom": 0.0, "contact_atoms": 60, "contact_atoms_over_3.6_angstrom_from_the_semiconductors": 38, "structure_from_the_learned_potential": {"lattice_angstrom": [[0.0, 7.861, 0.0], [-11.791, -3.931, 0.0], [-3.035, 0.979, 39.485]], "species": ["Ga", "Ga", "Ga", "Ga", "Ga", "Ga", "Ga", "Ga", "Ga", "Ga", "Ga", "Ga", "Ga", "Ga", "Ga", "Ga", "Ga", "Ga", "As", "As", "As", "As", "As", "As", "Ga", "Ga", "Ga", "Ga", "Ga", "Ga", "P", "P", "P", "P", "P", "P", "Ga", "Ga", "Ga", "Ga", "Ga", "Ga", "As", "As", "As", "As", "As", "As", "Ga", "Ga", "Ga", "Ga", "Ga", "Ga", "P", "P", "P", "P", "P", "P", "Ga", "Ga", "Ga", "Ga", "Ga", "Ga", "As", "As", "As", "As", "As", "As", "Ga", "Ga", "Ga", "Ga", "Ga", "Ga", "P", "P", "P", "P", "P", "P", "Ga", "Ga", "Ga", "Ga", "Ga", "Ga", "As", "As", "As", "As", "As", "As", "Ga", "Ga", "Ga", "Ga", "Ga", "Ga", "P", "P", "P", "P", "P", "P", "Ga", "Ga", "Ga", "Ga", "Ga", "Ga", "As", "As", "As", "As", "As", "As", "Ga", "Ga", "Ga", "Ga", "Ga", "Ga", "Ga", "Ga", "Ga", "Ga", "Ga", "Ga", "Ga", "Ga", "Ga", "Ga", "Ga", "Ga", "Ga", "Ga", "Ga", "Ga", "Ga", "Ga", "Ga", "Ga", "Ga", "Ga", "Ga", "Ga", "Ga", "Ga", "Ga", "Ga", "Ga", "Ga", "Ga", "Ga", "Ga", "Ga", "Ga", "Ga", "Ga", "Ga", "Ga", "Ga", "Ga", "Ga", "Ga", "Ga", "Ga", "Ga", "Ga", "Ga"], "cartesian_positions_angstrom": [[-4.093, 6.855, -13.832], [-2.099, 2.503, -14.215], [-11.712, 2.923, -13.814], [-7.533, 3.016, -13.62], [-7.818, 0.584, -13.572], [-9.967, -0.937, -13.414], [-3.062, 4.629, -13.173], [-0.425, 4.452, -13.329], [-9.761, 4.459, -12.947], [-2.018, 0.435, -12.823], [-5.753, 4.574, -12.824], [-6.239, -0.863, -12.264], [-11.716, 3.946, -11.298], [-4.04, -0.038, -11.28], [-8.07, 3.882, -11.161], [-8.517, -0.035, -11.092], [-11.142, -0.022, -11.113], [-4.119, 3.976, -11.011], [-11.734, 1.981, -9.824], [-11.766, -1.975, -9.804], [-7.9, 1.924, -9.743], [-7.863, -2.001, -9.744], [-3.956, 1.92, -9.803], [-3.881, 5.962, -9.684], [-1.956, 1.963, -8.35], [-1.894, 5.887, -8.306], [-9.842, -2.009, -8.279], [-5.906, 1.95, -8.318], [-5.878, -1.944, -8.284], [-9.839, 1.999, -8.274], [-9.833, -0.006, -6.972], [-9.83, 3.927, -6.922], [-5.904, 0.01, -6.95], [-5.9, 3.925, -6.977], [-1.946, 0.004, -6.979], [-1.958, 3.916, -6.981], [-7.861, 0.0, -5.61], [-7.861, 3.931, -5.61], [-3.93, 0.0, -5.61], [-3.93, 3.931, -5.61], [0.0, 0.0, -5.61], [0.0, 3.931, -5.61], [-7.861, 1.965, -4.171], [-7.861, -1.965, -4.171], [-3.93, 1.965, -4.171], [-3.93, 5.896, -4.171], [-11.791, -1.965, -4.171], [-11.791, 1.965, -4.171], [-9.826, 1.965, -2.731], [-9.826, -1.965, -2.731], [-5.896, 1.965, -2.731], [-5.896, 5.896, -2.731], [-1.965, 1.965, -2.731], [-1.965, 5.896, -2.731], [-9.826, 0.0, -1.39], [-9.826, 3.931, -1.39], [-5.896, 0.0, -1.39], [-5.896, 3.931, -1.39], [-1.965, 0.0, -1.39], [-1.965, 3.931, -1.39], [-7.861, 0.0, -0.048], [-7.861, 3.931, -0.048], [-3.93, 0.0, -0.048], [-3.93, 3.931, -0.048], [0.0, 0.0, -0.048], [0.0, 3.931, -0.048], [-7.861, 1.965, 1.39], [-7.861, -1.965, 1.39], [-3.93, 1.965, 1.39], [-3.93, 5.896, 1.39], [-11.791, -1.965, 1.39], [-11.791, 1.965, 1.39], [-9.826, 1.965, 2.83], [-9.826, -1.965, 2.83], [-5.896, 1.965, 2.83], [-5.896, 5.896, 2.83], [-1.965, 1.965, 2.83], [-1.965, 5.896, 2.83], [-9.826, 0.0, 4.172], [-9.826, 3.931, 4.172], [-5.896, 0.0, 4.172], [-5.896, 3.931, 4.172], [-1.965, 0.0, 4.172], [-1.965, 3.931, 4.172], [-7.861, 0.0, 5.513], [-7.861, 3.931, 5.513], [-3.93, 0.0, 5.513], [-3.93, 3.931, 5.513], [0.0, 0.0, 5.513], [0.0, 3.931, 5.513], [-7.859, 1.969, 6.962], [-7.846, -1.969, 6.949], [-3.952, 1.965, 6.951], [-3.928, 5.896, 6.952], [-11.804, -1.968, 6.947], [-11.783, 1.966, 6.954], [-1.988, 1.963, 8.373], [-1.959, 5.899, 8.38], [-5.883, -1.968, 8.398], [-9.824, -1.973, 8.356], [-9.823, 1.972, 8.399], [-5.903, 1.974, 8.415], [-1.958, 0.004, 9.729], [-1.989, 3.926, 9.716], [-5.894, 3.944, 9.783], [-9.826, 3.955, 9.745], [-5.884, -0.008, 9.751], [-9.826, -0.027, 9.704], [-0.003, 0.048, 11.087], [-3.913, 3.949, 11.123], [-7.877, 3.973, 11.114], [-3.905, 0.001, 11.084], [-0.013, 3.901, 11.01], [-7.873, -0.032, 11.054], [-3.867, 1.954, 12.544], [-0.009, 5.866, 12.405], [-7.89, 1.939, 12.459], [-0.03, 2.016, 12.581], [-3.924, 5.927, 12.596], [-7.874, -1.931, 12.622], [-5.911, 1.825, 13.807], [-9.868, 1.834, 13.848], [-1.963, 1.985, 14.115], [-1.883, 5.873, 13.927], [-9.87, -1.845, 14.054], [-5.893, 5.949, 14.065], [-10.06, 0.189, 15.658], [-5.686, 0.164, 15.578], [-1.265, -0.12, 15.463], [-2.227, 4.074, 15.581], [-10.185, 3.776, 15.336], [-5.974, 3.659, 15.41], [-7.863, 0.316, 17.043], [-6.609, -2.044, 16.74], [-9.33, -2.051, 16.814], [-7.99, 3.457, 17.02], [-2.255, 5.846, 17.516], [-1.653, 1.933, 17.044], [-4.284, 4.096, 17.221], [0.285, 8.069, 17.538], [-10.042, 1.908, 17.69], [-5.728, 1.831, 17.697], [-12.017, 0.15, 17.401], [-3.594, 0.045, 16.976], [-10.007, -2.273, 19.334], [-1.102, 5.41, 19.792], [-3.239, 1.68, 19.075], [-5.606, -2.224, 19.082], [-8.055, 1.508, 19.459], [-10.491, 0.165, 19.747], [-0.361, -0.028, 19.998], [-3.433, 4.109, 19.676], [-5.34, 0.173, 19.798], [-7.802, 4.092, 19.65], [-9.935, -3.885, 21.53], [-0.25, 4.126, 21.912], [-2.846, 0.236, 21.182], [-5.58, 4.043, 21.267], [-7.437, 0.077, 21.527], [-9.713, 1.496, 22.029], [-0.564, 1.644, 21.953], [-3.102, 5.615, 21.783], [-5.301, 1.65, 21.991], [-7.761, -2.378, 22.07], [-10.037, -2.342, 23.721], [-0.777, 5.574, 23.914], [-2.941, 1.644, 23.403], [-5.367, -2.292, 23.414], [-7.476, 1.748, 23.696], [-9.55, 0.072, 24.339], [-0.737, 0.249, 24.153], [-3.018, 4.1, 23.868], [-5.046, 0.139, 24.127], [-7.614, 4.226, 24.45]]}, "structure_relaxed_in_r2scan": {"lattice_angstrom": [[0.0, 7.861, 0.0], [-11.791, -3.931, 0.0], [-2.915, 0.807, 39.444]], "species": ["Ga", "Ga", "Ga", "Ga", "Ga", "Ga", "Ga", "Ga", "Ga", "Ga", "Ga", "Ga", "Ga", "Ga", "Ga", "Ga", "Ga", "Ga", "As", "As", "As", "As", "As", "As", "Ga", "Ga", "Ga", "Ga", "Ga", "Ga", "P", "P", "P", "P", "P", "P", "Ga", "Ga", "Ga", "Ga", "Ga", "Ga", "As", "As", "As", "As", "As", "As", "Ga", "Ga", "Ga", "Ga", "Ga", "Ga", "P", "P", "P", "P", "P", "P", "Ga", "Ga", "Ga", "Ga", "Ga", "Ga", "As", "As", "As", "As", "As", "As", "Ga", "Ga", "Ga", "Ga", "Ga", "Ga", "P", "P", "P", "P", "P", "P", "Ga", "Ga", "Ga", "Ga", "Ga", "Ga", "As", "As", "As", "As", "As", "As", "Ga", "Ga", "Ga", "Ga", "Ga", "Ga", "P", "P", "P", "P", "P", "P", "Ga", "Ga", "Ga", "Ga", "Ga", "Ga", "As", "As", "As", "As", "As", "As", "Ga", "Ga", "Ga", "Ga", "Ga", "Ga", "Ga", "Ga", "Ga", "Ga", "Ga", "Ga", "Ga", "Ga", "Ga", "Ga", "Ga", "Ga", "Ga", "Ga", "Ga", "Ga", "Ga", "Ga", "Ga", "Ga", "Ga", "Ga", "Ga", "Ga", "Ga", "Ga", "Ga", "Ga", "Ga", "Ga", "Ga", "Ga", "Ga", "Ga", "Ga", "Ga", "Ga", "Ga", "Ga", "Ga", "Ga", "Ga", "Ga", "Ga", "Ga", "Ga", "Ga", "Ga"], "cartesian_positions_angstrom": [[-4.066, 6.906, -13.856], [-2.147, 2.462, -14.132], [-11.734, 2.96, -13.858], [-7.474, 2.987, -13.665], [-7.914, 0.581, -13.56], [-10.013, -0.934, -13.558], [-3.157, 4.651, -13.262], [-0.51, 4.489, -13.295], [-9.747, 4.478, -12.928], [-2.022, 0.359, -12.776], [-5.852, 4.612, -12.687], [-6.264, -0.816, -12.268], [-11.685, 3.925, -11.293], [-4.08, -0.008, -11.291], [-8.003, 3.872, -11.173], [-8.55, -0.018, -11.086], [-11.12, -0.03, -11.13], [-4.136, 3.974, -10.993], [-11.736, 1.968, -9.811], [-11.772, -1.98, -9.805], [-7.893, 1.927, -9.729], [-7.879, -1.999, -9.741], [-3.955, 1.923, -9.773], [-3.873, 5.979, -9.691], [-1.948, 1.962, -8.345], [-1.896, 5.892, -8.303], [-9.848, -2.015, -8.28], [-5.911, 1.964, -8.301], [-5.883, -1.94, -8.3], [-9.836, 1.998, -8.273], [-9.833, -0.008, -6.966], [-9.831, 3.924, -6.914], [-5.902, 0.01, -6.947], [-5.899, 3.94, -6.966], [-1.946, 0.006, -6.968], [-1.958, 3.92, -6.973], [-7.861, 0.0, -5.61], [-7.861, 3.931, -5.61], [-3.93, 0.0, -5.61], [-3.93, 3.931, -5.61], [0.0, 0.0, -5.61], [0.0, 3.931, -5.61], [-7.861, 1.965, -4.171], [-7.861, -1.965, -4.171], [-3.93, 1.965, -4.171], [-3.93, 5.896, -4.171], [-11.791, -1.965, -4.171], [-11.791, 1.965, -4.171], [-9.826, 1.965, -2.731], [-9.826, -1.965, -2.731], [-5.896, 1.965, -2.731], [-5.896, 5.896, -2.731], [-1.965, 1.965, -2.731], [-1.965, 5.896, -2.731], [-9.826, 0.0, -1.39], [-9.826, 3.931, -1.39], [-5.896, 0.0, -1.39], [-5.896, 3.931, -1.39], [-1.965, 0.0, -1.39], [-1.965, 3.931, -1.39], [-7.861, 0.0, -0.048], [-7.861, 3.931, -0.048], [-3.93, 0.0, -0.048], [-3.93, 3.931, -0.048], [0.0, 0.0, -0.048], [0.0, 3.931, -0.048], [-7.861, 1.965, 1.39], [-7.861, -1.965, 1.39], [-3.93, 1.965, 1.39], [-3.93, 5.896, 1.39], [-11.791, -1.965, 1.39], [-11.791, 1.965, 1.39], [-9.826, 1.965, 2.83], [-9.826, -1.965, 2.83], [-5.896, 1.965, 2.83], [-5.896, 5.896, 2.83], [-1.965, 1.965, 2.83], [-1.965, 5.896, 2.83], [-9.826, 0.0, 4.172], [-9.826, 3.931, 4.172], [-5.896, 0.0, 4.172], [-5.896, 3.931, 4.172], [-1.965, 0.0, 4.172], [-1.965, 3.931, 4.172], [-7.861, 0.0, 5.513], [-7.861, 3.931, 5.513], [-3.93, 0.0, 5.513], [-3.93, 3.931, 5.513], [0.0, 0.0, 5.513], [0.0, 3.931, 5.513], [-7.871, 1.971, 6.956], [-7.856, -1.966, 6.948], [-3.956, 1.967, 6.95], [-3.935, 5.898, 6.957], [-11.808, -1.965, 6.949], [-11.792, 1.968, 6.955], [-1.995, 1.97, 8.38], [-1.966, 5.904, 8.394], [-5.898, -1.957, 8.403], [-9.831, -1.97, 8.366], [-9.832, 1.98, 8.403], [-5.916, 1.98, 8.407], [-1.99, 0.015, 9.731], [-1.986, 3.929, 9.726], [-5.896, 3.946, 9.762], [-9.833, 3.959, 9.742], [-5.928, 0.011, 9.746], [-9.834, -0.016, 9.706], [-0.023, 0.04, 11.071], [-3.925, 3.962, 11.116], [-7.87, 3.968, 11.1], [-3.959, 0.018, 11.078], [-0.006, 3.906, 11.034], [-7.906, -0.011, 11.087], [-3.904, 1.971, 12.544], [-0.035, 5.886, 12.414], [-7.913, 1.971, 12.5], [-0.005, 1.995, 12.582], [-3.989, 5.942, 12.57], [-7.885, -1.948, 12.61], [-5.928, 1.878, 13.88], [-9.909, 2.036, 13.885], [-1.965, 1.899, 14.058], [-1.949, 5.956, 13.898], [-9.851, -2.01, 14.082], [-5.933, 5.914, 14.102], [-10.101, 0.269, 15.581], [-5.595, 0.142, 15.595], [-1.287, -0.206, 15.646], [-2.394, 4.171, 15.515], [-10.452, 3.61, 15.749], [-6.202, 3.621, 15.564], [-7.836, 0.556, 16.773], [-6.679, -1.958, 16.74], [-9.365, -1.988, 16.635], [-8.209, 3.511, 17.162], [-2.265, 5.752, 17.595], [-2.139, 2.007, 16.72], [-4.381, 4.154, 17.234], [0.095, 9.102, 17.643], [-10.096, 1.689, 17.916], [-5.654, 1.765, 17.777], [-12.075, 0.067, 17.141], [-3.627, -0.055, 17.124], [-9.758, -2.228, 19.369], [-0.664, 5.389, 19.581], [-3.225, 1.675, 19.164], [-5.699, -2.277, 19.119], [-7.775, 1.535, 19.401], [-9.916, 0.153, 20.117], [-0.222, 0.025, 19.861], [-3.398, 4.156, 19.678], [-5.281, 0.074, 19.893], [-7.755, 4.043, 19.81], [-9.922, -4.007, 21.51], [-0.299, 4.017, 21.689], [-2.656, 0.135, 21.112], [-5.471, 4.011, 21.344], [-7.578, -0.043, 21.514], [-9.932, 1.49, 22.424], [-0.519, 1.559, 21.97], [-2.72, 5.538, 21.731], [-5.474, 1.592, 21.962], [-7.713, -2.483, 22.208], [-10.032, -2.442, 23.634], [-0.658, 5.554, 23.761], [-2.94, 1.621, 23.218], [-5.166, -2.347, 23.463], [-7.509, 1.602, 23.673], [-9.42, -0.144, 24.454], [-0.654, 0.196, 24.152], [-2.923, 4.028, 23.85], [-4.911, 0.145, 24.062], [-7.584, 4.047, 24.468]]}}, {"contact_face": "(110)", "contact_strains_percent": [-0.3, -2.9], "area_angstrom2": 77.2, "formula": "As25Ga107P20", "electron_barrier_eV": 1.25, "hole_barrier_eV": 0.56, "interface_energy_J_per_m2": 0.84, "rough_electron_barriers_at_the_semiconductors_upper_and_lower_faces_from_the_field_in_its_middle_eV": [1.14, 1.36], "k_mesh": [4, 4, 1], "largest_force_eV_per_angstrom": 0.067, "relaxation_settled": true, "thickest_mixed_layer_angstrom": 0.0, "contact_atoms": 62, "contact_atoms_over_3.6_angstrom_from_the_semiconductors": 47, "structure_from_the_learned_potential": {"lattice_angstrom": [[-7.861, 3.931, 0.0], [-3.93, -7.861, 0.0], [0.275, 0.123, 41.116]], "species": ["Ga", "Ga", "Ga", "Ga", "Ga", "Ga", "Ga", "Ga", "Ga", "Ga", "Ga", "Ga", "Ga", "Ga", "Ga", "Ga", "Ga", "Ga", "Ga", "Ga", "As", "As", "As", "As", "As", "Ga", "Ga", "Ga", "Ga", "Ga", "P", "P", "P", "P", "P", "Ga", "Ga", "Ga", "Ga", "Ga", "As", "As", "As", "As", "As", "Ga", "Ga", "Ga", "Ga", "Ga", "P", "P", "P", "P", "P", "Ga", "Ga", "Ga", "Ga", "Ga", "As", "As", "As", "As", "As", "Ga", "Ga", "Ga", "Ga", "Ga", "P", "P", "P", "P", "P", "Ga", "Ga", "Ga", "Ga", "Ga", "As", "As", "As", "As", "As", "Ga", "Ga", "Ga", "Ga", "Ga", "P", "P", "P", "P", "P", "Ga", "Ga", "Ga", "Ga", "Ga", "As", "As", "As", "As", "As", "Ga", "Ga", "Ga", "Ga", "Ga", "Ga", "Ga", "Ga", "Ga", "Ga", "Ga", "Ga", "Ga", "Ga", "Ga", "Ga", "Ga", "Ga", "Ga", "Ga", "Ga", "Ga", "Ga", "Ga", "Ga", "Ga", "Ga", "Ga", "Ga", "Ga", "Ga", "Ga", "Ga", "Ga", "Ga", "Ga", "Ga", "Ga", "Ga", "Ga", "Ga", "Ga", "Ga", "Ga", "Ga", "Ga", "Ga"], "cartesian_positions_angstrom": [[-4.282, -2.38, -15.299], [-6.897, 0.481, -15.551], [-8.812, -3.208, -15.457], [-1.978, 0.095, -15.112], [-4.938, -5.33, -14.904], [-5.264, 2.22, -14.643], [-6.885, -1.905, -14.343], [-10.361, -1.538, -13.861], [-7.959, 2.504, -13.826], [-7.155, -6.144, -13.288], [-3.022, -2.969, -13.184], [-8.335, 0.024, -13.305], [-5.906, -3.819, -12.889], [-9.93, -3.781, -12.818], [-2.356, -0.565, -12.488], [-7.961, -3.953, -11.227], [-0.203, -0.116, -11.227], [-4.581, 0.029, -11.14], [-7.136, -0.036, -11.168], [-4.17, -3.837, -11.065], [-3.945, -5.928, -9.846], [-7.799, -1.969, -9.79], [-3.952, 1.965, -9.743], [-7.792, 1.898, -9.748], [-3.948, -1.894, -9.668], [-9.808, -1.945, -8.374], [-5.888, -5.92, -8.33], [-1.918, -1.991, -8.315], [-5.882, 2.015, -8.26], [-5.913, -1.995, -8.238], [-9.825, -3.882, -6.954], [-1.97, -3.945, -6.969], [-5.896, -3.97, -6.942], [-5.902, 0.012, -6.943], [-1.953, -0.016, -6.968], [-7.861, -3.931, -5.61], [-7.861, 0.0, -5.61], [-3.93, -3.931, -5.61], [-3.93, 0.0, -5.61], [0.0, 0.0, -5.61], [-7.861, -1.965, -4.171], [-7.861, 1.965, -4.171], [-3.93, -1.965, -4.171], [-3.93, 1.965, -4.171], [-3.93, -5.896, -4.171], [-9.826, -1.965, -2.731], [-1.965, -1.965, -2.731], [-5.896, -1.965, -2.731], [-5.896, 1.965, -2.731], [-5.896, -5.896, -2.731], [-9.826, -3.931, -1.39], [-1.965, -3.931, -1.39], [-5.896, -3.931, -1.39], [-5.896, 0.0, -1.39], [-1.965, 0.0, -1.39], [-7.861, -3.931, -0.048], [-7.861, 0.0, -0.048], [-3.93, -3.931, -0.048], [-3.93, 0.0, -0.048], [0.0, 0.0, -0.048], [-7.861, -1.965, 1.39], [-7.861, 1.965, 1.39], [-3.93, -1.965, 1.39], [-3.93, 1.965, 1.39], [-3.93, -5.896, 1.39], [-9.826, -1.965, 2.83], [-1.965, -1.965, 2.83], [-5.896, -1.965, 2.83], [-5.896, 1.965, 2.83], [-5.896, -5.896, 2.83], [-9.826, -3.931, 4.172], [-1.965, -3.931, 4.172], [-5.896, -3.931, 4.172], [-5.896, 0.0, 4.172], [-1.965, 0.0, 4.172], [-7.861, -3.931, 5.513], [-7.861, 0.0, 5.513], [-3.93, -3.931, 5.513], [-3.93, 0.0, 5.513], [0.0, 0.0, 5.513], [-7.878, -1.967, 6.948], [-7.85, 1.963, 6.956], [-3.914, -1.968, 6.952], [-3.942, 1.966, 6.952], [-3.935, -5.895, 6.957], [-5.898, -1.965, 8.355], [-5.91, -5.896, 8.382], [-1.946, -1.98, 8.396], [-5.894, 1.976, 8.408], [-9.835, -1.965, 8.404], [-5.879, -0.019, 9.716], [-5.93, -3.917, 9.71], [-1.938, -0.002, 9.731], [-9.832, -0.01, 9.76], [-9.832, -3.92, 9.781], [-3.904, -0.034, 11.042], [-3.994, -3.938, 11.056], [-7.822, -0.016, 11.067], [-7.856, -3.921, 11.115], [-3.94, -7.824, 11.138], [-3.898, 1.914, 12.469], [-3.941, -1.996, 12.52], [-7.888, 1.946, 12.527], [-3.929, -5.83, 12.59], [-7.885, -1.935, 12.625], [-1.993, -2.648, 13.844], [-5.884, 2.056, 13.861], [-9.869, -1.264, 14.002], [-5.868, -1.864, 14.004], [-5.929, -5.951, 14.005], [-9.218, -3.733, 15.087], [-1.392, -0.25, 15.138], [-5.708, 0.22, 15.57], [-6.791, -4.163, 15.597], [-2.486, -2.242, 16.358], [-9.919, -1.81, 16.591], [-5.212, -2.376, 16.483], [-3.476, 1.189, 16.508], [-7.229, 3.466, 16.714], [-8.053, 0.211, 16.758], [-7.641, -2.222, 17.849], [-5.746, 1.884, 18.026], [-3.777, -4.084, 17.804], [-1.733, -0.066, 17.922], [-5.525, -0.636, 18.419], [-7.446, -4.679, 18.349], [-1.637, -2.589, 18.79], [-3.561, -6.576, 18.734], [-4.087, -2.174, 19.806], [-6.051, -6.035, 19.861], [-7.875, -0.285, 19.786], [-9.904, -4.178, 20.025], [-1.936, -0.684, 20.584], [-3.886, -4.692, 20.597], [-6.032, 1.182, 20.738], [-7.931, -2.744, 20.601], [-5.75, -2.972, 21.754], [-3.838, 0.984, 21.868], [-9.608, -0.991, 21.882], [-7.712, 2.962, 21.964], [-3.663, -1.515, 22.428], [-5.728, -5.418, 22.514], [-7.683, 0.48, 22.747], [-9.628, -3.419, 22.804], [-2.393, -3.12, 23.812], [-4.31, -6.978, 23.778], [-6.004, -1.17, 23.726], [-8.1, -5.084, 23.876], [-8.38, 2.284, 24.623], [-10.29, -1.542, 24.606], [-3.972, 0.295, 24.746], [-6.02, -3.634, 24.604]]}, "structure_relaxed_in_r2scan": {"lattice_angstrom": [[-7.861, 3.931, 0.0], [-3.93, -7.861, 0.0], [0.271, 0.149, 41.219]], "species": ["Ga", "Ga", "Ga", "Ga", "Ga", "Ga", "Ga", "Ga", "Ga", "Ga", "Ga", "Ga", "Ga", "Ga", "Ga", "Ga", "Ga", "Ga", "Ga", "Ga", "As", "As", "As", "As", "As", "Ga", "Ga", "Ga", "Ga", "Ga", "P", "P", "P", "P", "P", "Ga", "Ga", "Ga", "Ga", "Ga", "As", "As", "As", "As", "As", "Ga", "Ga", "Ga", "Ga", "Ga", "P", "P", "P", "P", "P", "Ga", "Ga", "Ga", "Ga", "Ga", "As", "As", "As", "As", "As", "Ga", "Ga", "Ga", "Ga", "Ga", "P", "P", "P", "P", "P", "Ga", "Ga", "Ga", "Ga", "Ga", "As", "As", "As", "As", "As", "Ga", "Ga", "Ga", "Ga", "Ga", "P", "P", "P", "P", "P", "Ga", "Ga", "Ga", "Ga", "Ga", "As", "As", "As", "As", "As", "Ga", "Ga", "Ga", "Ga", "Ga", "Ga", "Ga", "Ga", "Ga", "Ga", "Ga", "Ga", "Ga", "Ga", "Ga", "Ga", "Ga", "Ga", "Ga", "Ga", "Ga", "Ga", "Ga", "Ga", "Ga", "Ga", "Ga", "Ga", "Ga", "Ga", "Ga", "Ga", "Ga", "Ga", "Ga", "Ga", "Ga", "Ga", "Ga", "Ga", "Ga", "Ga", "Ga", "Ga", "Ga", "Ga", "Ga"], "cartesian_positions_angstrom": [[-4.173, -2.372, -15.287], [-6.914, 0.54, -15.504], [-8.781, -3.162, -15.469], [-2.017, 0.053, -15.152], [-4.949, -5.34, -14.963], [-5.298, 2.274, -14.623], [-6.716, -1.869, -14.407], [-10.422, -1.531, -13.853], [-8.013, 2.497, -13.806], [-7.195, -6.208, -13.345], [-2.862, -2.948, -13.173], [-8.296, -0.053, -13.309], [-5.998, -3.862, -12.875], [-9.964, -3.773, -12.79], [-2.366, -0.553, -12.422], [-8.004, -3.948, -11.197], [-0.198, -0.102, -11.184], [-4.603, 0.036, -11.131], [-7.15, -0.041, -11.135], [-4.162, -3.848, -11.138], [-3.954, -5.903, -9.829], [-7.816, -1.971, -9.755], [-3.957, 1.965, -9.726], [-7.807, 1.9, -9.726], [-3.953, -1.915, -9.689], [-9.823, -1.938, -8.354], [-5.893, -5.915, -8.319], [-1.939, -1.986, -8.308], [-5.89, 2.012, -8.246], [-5.913, -1.996, -8.234], [-9.827, -3.882, -6.948], [-1.973, -3.937, -6.959], [-5.891, -3.968, -6.937], [-5.898, 0.008, -6.936], [-1.956, -0.011, -6.963], [-7.861, -3.931, -5.61], [-7.861, 0.0, -5.61], [-3.93, -3.931, -5.61], [-3.93, 0.0, -5.61], [0.0, 0.0, -5.61], [-7.861, -1.965, -4.171], [-7.861, 1.965, -4.171], [-3.93, -1.965, -4.171], [-3.93, 1.965, -4.171], [-3.93, -5.896, -4.171], [-9.826, -1.965, -2.731], [-1.965, -1.965, -2.731], [-5.896, -1.965, -2.731], [-5.896, 1.965, -2.731], [-5.896, -5.896, -2.731], [-9.826, -3.931, -1.39], [-1.965, -3.931, -1.39], [-5.896, -3.931, -1.39], [-5.896, 0.0, -1.39], [-1.965, 0.0, -1.39], [-7.861, -3.931, -0.048], [-7.861, 0.0, -0.048], [-3.93, -3.931, -0.048], [-3.93, 0.0, -0.048], [0.0, 0.0, -0.048], [-7.861, -1.965, 1.39], [-7.861, 1.965, 1.39], [-3.93, -1.965, 1.39], [-3.93, 1.965, 1.39], [-3.93, -5.896, 1.39], [-9.826, -1.965, 2.83], [-1.965, -1.965, 2.83], [-5.896, -1.965, 2.83], [-5.896, 1.965, 2.83], [-5.896, -5.896, 2.83], [-9.826, -3.931, 4.172], [-1.965, -3.931, 4.172], [-5.896, -3.931, 4.172], [-5.896, 0.0, 4.172], [-1.965, 0.0, 4.172], [-7.861, -3.931, 5.513], [-7.861, 0.0, 5.513], [-3.93, -3.931, 5.513], [-3.93, 0.0, 5.513], [0.0, 0.0, 5.513], [-7.874, -1.969, 6.946], [-7.849, 1.962, 6.952], [-3.914, -1.968, 6.95], [-3.937, 1.965, 6.95], [-3.934, -5.897, 6.952], [-5.896, -1.975, 8.353], [-5.905, -5.903, 8.38], [-1.944, -1.988, 8.393], [-5.892, 1.972, 8.401], [-9.834, -1.972, 8.397], [-5.876, -0.025, 9.7], [-5.924, -3.927, 9.704], [-1.934, -0.011, 9.718], [-9.828, -0.02, 9.748], [-9.833, -3.927, 9.762], [-3.902, -0.048, 11.018], [-3.982, -3.95, 11.045], [-7.821, -0.036, 11.05], [-7.859, -3.928, 11.092], [-3.936, -7.838, 11.12], [-3.9, 1.903, 12.43], [-3.928, -1.999, 12.5], [-7.877, 1.932, 12.505], [-3.91, -5.855, 12.578], [-7.876, -1.955, 12.602], [-1.98, -2.648, 13.839], [-5.868, 2.017, 13.858], [-9.843, -1.271, 13.995], [-5.856, -1.912, 13.983], [-5.93, -5.919, 13.966], [-9.151, -3.771, 15.102], [-1.407, -0.23, 15.108], [-5.666, 0.194, 15.573], [-6.701, -4.15, 15.586], [-2.49, -2.288, 16.357], [-9.914, -1.815, 16.548], [-5.158, -2.335, 16.457], [-3.464, 1.24, 16.516], [-7.21, 3.492, 16.63], [-8.03, 0.236, 16.665], [-7.69, -2.212, 17.853], [-5.776, 1.918, 17.992], [-3.82, -4.14, 17.799], [-1.697, -0.08, 17.895], [-5.562, -0.63, 18.443], [-7.427, -4.652, 18.35], [-1.642, -2.568, 18.805], [-3.499, -6.614, 18.698], [-4.107, -2.139, 19.871], [-6.084, -6.07, 19.844], [-7.95, -0.294, 19.8], [-9.886, -4.213, 20.082], [-1.968, -0.711, 20.624], [-3.919, -4.754, 20.544], [-6.028, 1.112, 20.723], [-7.891, -2.761, 20.611], [-5.733, -2.863, 21.834], [-3.818, 1.052, 21.874], [-9.674, -0.96, 21.872], [-7.722, 2.979, 21.973], [-3.689, -1.422, 22.586], [-5.706, -5.339, 22.491], [-7.717, 0.485, 22.669], [-9.637, -3.396, 22.806], [-2.414, -3.126, 23.85], [-4.379, -6.966, 23.832], [-6.094, -1.077, 23.843], [-8.11, -5.043, 23.916], [-8.364, 2.289, 24.656], [-10.296, -1.545, 24.67], [-4.033, 0.371, 24.82], [-6.008, -3.592, 24.658]]}}, {"contact_face": "(111)", "contact_strains_percent": [4.6, -6.0], "area_angstrom2": 77.2, "formula": "As20Ga87P20", "electron_barrier_eV": 1.25, "hole_barrier_eV": 0.55, "interface_energy_J_per_m2": 0.62, "rough_electron_barriers_at_the_semiconductors_upper_and_lower_faces_from_the_field_in_its_middle_eV": [1.31, 1.2], "k_mesh": [4, 4, 1], "largest_force_eV_per_angstrom": 0.058, "relaxation_settled": true, "thickest_mixed_layer_angstrom": 0.0, "contact_atoms": 44, "contact_atoms_over_3.6_angstrom_from_the_semiconductors": 29, "structure_from_the_learned_potential": {"lattice_angstrom": [[-7.861, 3.931, 0.0], [-3.93, -7.861, 0.0], [-2.735, 1.628, 34.497]], "species": ["Ga", "Ga", "Ga", "Ga", "Ga", "Ga", "Ga", "Ga", "Ga", "Ga", "Ga", "Ga", "Ga", "Ga", "Ga", "Ga", "Ga", "As", "As", "As", "As", "As", "Ga", "Ga", "Ga", "Ga", "Ga", "P", "P", "P", "P", "P", "Ga", "Ga", "Ga", "Ga", "Ga", "As", "As", "As", "As", "As", "Ga", "Ga", "Ga", "Ga", "Ga", "P", "P", "P", "P", "P", "Ga", "Ga", "Ga", "Ga", "Ga", "As", "As", "As", "As", "As", "Ga", "Ga", "Ga", "Ga", "Ga", "P", "P", "P", "P", "P", "Ga", "Ga", "Ga", "Ga", "Ga", "As", "As", "As", "As", "As", "Ga", "Ga", "Ga", "Ga", "Ga", "P", "P", "P", "P", "P", "Ga", "Ga", "Ga", "Ga", "Ga", "Ga", "Ga", "Ga", "Ga", "Ga", "Ga", "Ga", "Ga", "Ga", "Ga", "Ga", "Ga", "Ga", "Ga", "Ga", "Ga", "Ga", "Ga", "Ga", "Ga", "Ga", "Ga", "Ga", "Ga", "Ga", "Ga", "Ga", "Ga", "Ga", "Ga"], "cartesian_positions_angstrom": [[-6.062, 0.209, -15.314], [-5.003, -3.269, -15.016], [-11.729, -3.766, -14.142], [-1.504, -2.064, -14.296], [-9.193, -2.443, -14.247], [-6.186, -5.653, -14.469], [-2.299, 0.151, -12.974], [-6.938, -1.335, -13.352], [-9.786, -0.202, -12.996], [-5.624, 0.846, -12.707], [-5.981, -3.652, -12.65], [-9.784, -4.372, -12.495], [-0.237, 0.006, -11.28], [-3.852, -3.964, -11.358], [-7.845, -3.955, -11.067], [-7.987, -0.043, -11.227], [-3.886, 0.05, -11.068], [-3.944, -5.883, -9.829], [-7.894, 1.962, -9.822], [-3.915, -2.018, -9.816], [-7.862, -1.953, -9.708], [-7.816, -5.889, -9.619], [-5.925, 1.971, -8.303], [-1.978, -1.977, -8.318], [-9.859, -1.976, -8.319], [-5.866, -1.967, -8.316], [-5.831, -5.893, -8.26], [-9.841, -3.93, -6.96], [-1.977, -3.94, -6.968], [-5.881, -3.92, -6.949], [-5.899, -0.002, -6.967], [-1.953, -0.016, -6.958], [-7.861, -3.931, -5.61], [-7.861, 0.0, -5.61], [-3.93, -3.931, -5.61], [-3.93, 0.0, -5.61], [0.0, 0.0, -5.61], [-7.861, -1.965, -4.171], [-7.861, 1.965, -4.171], [-3.93, -1.965, -4.171], [-3.93, 1.965, -4.171], [-3.93, -5.896, -4.171], [-9.826, -1.965, -2.731], [-1.965, -1.965, -2.731], [-5.896, -1.965, -2.731], [-5.896, 1.965, -2.731], [-5.896, -5.896, -2.731], [-9.826, -3.931, -1.39], [-1.965, -3.931, -1.39], [-5.896, -3.931, -1.39], [-5.896, 0.0, -1.39], [-1.965, 0.0, -1.39], [-7.861, -3.931, -0.048], [-7.861, 0.0, -0.048], [-3.93, -3.931, -0.048], [-3.93, 0.0, -0.048], [0.0, 0.0, -0.048], [-7.861, -1.965, 1.39], [-7.861, 1.965, 1.39], [-3.93, -1.965, 1.39], [-3.93, 1.965, 1.39], [-3.93, -5.896, 1.39], [-9.826, -1.965, 2.83], [-1.965, -1.965, 2.83], [-5.896, -1.965, 2.83], [-5.896, 1.965, 2.83], [-5.896, -5.896, 2.83], [-9.826, -3.931, 4.172], [-1.965, -3.931, 4.172], [-5.896, -3.931, 4.172], [-5.896, 0.0, 4.172], [-1.965, 0.0, 4.172], [-7.861, -3.931, 5.513], [-7.861, 0.0, 5.513], [-3.93, -3.931, 5.513], [-3.93, 0.0, 5.513], [0.0, 0.0, 5.513], [-7.864, -1.966, 6.96], [-7.876, 1.964, 6.949], [-3.919, -1.963, 6.946], [-3.925, 1.967, 6.95], [-3.936, -5.898, 6.946], [-5.88, -1.97, 8.379], [-5.89, -5.903, 8.395], [-5.902, 1.972, 8.363], [-9.843, -1.971, 8.394], [-1.97, -1.967, 8.41], [-5.867, -3.932, 9.736], [-5.903, 0.012, 9.705], [-9.831, -3.947, 9.73], [-1.969, 0.003, 9.771], [-9.84, -0.011, 9.76], [-7.846, -3.887, 11.04], [-3.932, -3.894, 11.154], [-3.909, -7.897, 11.125], [-3.974, 0.065, 11.095], [-7.845, -0.028, 11.068], [-7.733, -5.812, 12.628], [-7.833, -1.969, 12.642], [-3.882, -5.925, 12.727], [-8.087, 1.886, 12.673], [-4.045, -1.848, 12.702], [-5.951, 2.115, 13.991], [-2.013, 1.071, 14.146], [-8.135, 0.466, 15.024], [-5.978, -2.634, 14.286], [-9.605, -1.65, 14.382], [-2.106, -1.577, 14.368], [-11.385, -3.772, 14.706], [-3.731, -3.854, 14.427], [-5.417, -0.206, 14.981], [-8.072, -4.023, 14.81], [-3.525, 1.269, 16.196], [-8.91, -1.982, 16.84], [-10.112, 1.644, 16.843], [-4.876, -6.381, 16.714], [-6.334, -2.23, 16.868], [-6.976, 1.501, 17.145], [-4.396, -3.962, 17.097], [-5.018, -0.244, 17.706], [-6.758, 4.009, 17.385], [-10.064, -0.454, 18.512], [-2.364, -0.038, 18.358], [-8.214, -4.553, 17.502], [-6.178, -3.696, 19.174], [-6.575, 0.602, 19.683], [-7.681, 4.295, 19.751]]}, "structure_relaxed_in_r2scan": {"lattice_angstrom": [[-7.861, 3.931, 0.0], [-3.93, -7.861, 0.0], [-2.71, 1.703, 34.614]], "species": ["Ga", "Ga", "Ga", "Ga", "Ga", "Ga", "Ga", "Ga", "Ga", "Ga", "Ga", "Ga", "Ga", "Ga", "Ga", "Ga", "Ga", "As", "As", "As", "As", "As", "Ga", "Ga", "Ga", "Ga", "Ga", "P", "P", "P", "P", "P", "Ga", "Ga", "Ga", "Ga", "Ga", "As", "As", "As", "As", "As", "Ga", "Ga", "Ga", "Ga", "Ga", "P", "P", "P", "P", "P", "Ga", "Ga", "Ga", "Ga", "Ga", "As", "As", "As", "As", "As", "Ga", "Ga", "Ga", "Ga", "Ga", "P", "P", "P", "P", "P", "Ga", "Ga", "Ga", "Ga", "Ga", "As", "As", "As", "As", "As", "Ga", "Ga", "Ga", "Ga", "Ga", "P", "P", "P", "P", "P", "Ga", "Ga", "Ga", "Ga", "Ga", "Ga", "Ga", "Ga", "Ga", "Ga", "Ga", "Ga", "Ga", "Ga", "Ga", "Ga", "Ga", "Ga", "Ga", "Ga", "Ga", "Ga", "Ga", "Ga", "Ga", "Ga", "Ga", "Ga", "Ga", "Ga", "Ga", "Ga", "Ga", "Ga", "Ga"], "cartesian_positions_angstrom": [[-6.064, 0.098, -15.382], [-5.008, -3.364, -14.995], [-11.728, -3.896, -14.211], [-1.486, -2.122, -14.331], [-9.334, -2.333, -14.368], [-6.338, -5.648, -14.404], [-2.269, 0.133, -12.983], [-6.957, -1.441, -13.412], [-9.706, -0.218, -12.957], [-5.707, 0.817, -12.733], [-5.978, -3.652, -12.618], [-9.754, -4.246, -12.534], [-0.204, 0.002, -11.274], [-3.818, -3.953, -11.359], [-7.829, -3.951, -11.039], [-7.894, 0.005, -11.206], [-3.916, 0.052, -11.101], [-3.933, -5.879, -9.825], [-7.889, 1.986, -9.774], [-3.922, -2.007, -9.81], [-7.847, -1.93, -9.702], [-7.83, -5.896, -9.615], [-5.923, 1.976, -8.279], [-1.984, -1.965, -8.305], [-9.852, -1.962, -8.314], [-5.862, -1.966, -8.301], [-5.83, -5.893, -8.262], [-9.834, -3.918, -6.952], [-1.976, -3.929, -6.958], [-5.881, -3.922, -6.943], [-5.898, -0.001, -6.954], [-1.956, -0.007, -6.946], [-7.861, -3.931, -5.61], [-7.861, 0.0, -5.61], [-3.93, -3.931, -5.61], [-3.93, 0.0, -5.61], [0.0, 0.0, -5.61], [-7.861, -1.965, -4.171], [-7.861, 1.965, -4.171], [-3.93, -1.965, -4.171], [-3.93, 1.965, -4.171], [-3.93, -5.896, -4.171], [-9.826, -1.965, -2.731], [-1.965, -1.965, -2.731], [-5.896, -1.965, -2.731], [-5.896, 1.965, -2.731], [-5.896, -5.896, -2.731], [-9.826, -3.931, -1.39], [-1.965, -3.931, -1.39], [-5.896, -3.931, -1.39], [-5.896, 0.0, -1.39], [-1.965, 0.0, -1.39], [-7.861, -3.931, -0.048], [-7.861, 0.0, -0.048], [-3.93, -3.931, -0.048], [-3.93, 0.0, -0.048], [0.0, 0.0, -0.048], [-7.861, -1.965, 1.39], [-7.861, 1.965, 1.39], [-3.93, -1.965, 1.39], [-3.93, 1.965, 1.39], [-3.93, -5.896, 1.39], [-9.826, -1.965, 2.83], [-1.965, -1.965, 2.83], [-5.896, -1.965, 2.83], [-5.896, 1.965, 2.83], [-5.896, -5.896, 2.83], [-9.826, -3.931, 4.172], [-1.965, -3.931, 4.172], [-5.896, -3.931, 4.172], [-5.896, 0.0, 4.172], [-1.965, 0.0, 4.172], [-7.861, -3.931, 5.513], [-7.861, 0.0, 5.513], [-3.93, -3.931, 5.513], [-3.93, 0.0, 5.513], [0.0, 0.0, 5.513], [-7.856, -1.968, 6.949], [-7.866, 1.965, 6.943], [-3.912, -1.962, 6.94], [-3.92, 1.965, 6.941], [-3.928, -5.9, 6.939], [-5.873, -1.963, 8.366], [-5.884, -5.91, 8.383], [-5.894, 1.966, 8.356], [-9.83, -1.979, 8.378], [-1.961, -1.968, 8.402], [-5.861, -3.931, 9.706], [-5.885, 0.012, 9.699], [-9.832, -3.95, 9.72], [-1.951, 0.002, 9.762], [-9.826, -0.022, 9.728], [-7.84, -3.93, 11.008], [-3.918, -3.933, 11.101], [-3.905, -7.892, 11.13], [-3.945, 0.025, 11.079], [-7.842, -0.035, 11.046], [-7.69, -5.811, 12.651], [-7.849, -1.995, 12.616], [-3.825, -5.914, 12.737], [-7.979, 1.864, 12.683], [-3.998, -1.916, 12.654], [-5.852, 2.169, 14.078], [-1.948, 1.075, 14.163], [-8.158, 0.551, 15.075], [-5.95, -2.531, 14.292], [-9.593, -1.591, 14.405], [-2.11, -1.54, 14.408], [-11.31, -3.754, 14.907], [-3.791, -3.872, 14.528], [-5.547, -0.158, 15.126], [-8.063, -3.88, 14.929], [-3.587, 1.274, 16.129], [-8.931, -1.964, 16.874], [-10.149, 1.61, 16.884], [-4.949, -6.372, 16.761], [-6.357, -2.196, 16.92], [-6.927, 1.572, 17.234], [-4.454, -3.954, 17.238], [-4.997, -0.191, 17.834], [-6.804, 4.133, 17.605], [-10.065, -0.447, 18.579], [-2.374, -0.053, 18.357], [-8.396, -4.67, 17.566], [-6.434, -3.87, 19.105], [-6.561, 0.578, 19.846], [-7.908, 4.272, 19.858]]}}], "notes_on_the_results": {"notes": ["in cell 4 the thin contact has sheared, changed its structure or lost its order, as most atoms in its middle have left its crystal's sites, and the interface energy includes what that gained", "along (001) this ordered alloy is a stack of pure planes, and the search tried only three of each face's four endings, so which parent compound's layer meets the contact, and a surplus of up to a plane, may come from that limit or from only a slight preference"]}, "run_times": ["structure search with the learned potential PET-MAD, 5 runs (127 to 174 atoms): 394 to 800 s each on 16 vCPUs (AMD EPYC, Intel Xeon).", "r²SCAN relaxation in our DFT code, 4 runs (127 to 174 atoms): 187 to 495 s each on 16 vCPUs (AMD EPYC).", "r²SCAN single point in our DFT code (157 atoms): 985 s on 60 vCPUs (Intel Xeon).", "r²SCAN single point in our DFT code, 2 runs (152 to 174 atoms): 109 to 157 s each on 60 vCPUs (AMD EPYC).", "r²SCAN single point in our DFT code (127 atoms): 191 s on 16 vCPUs (AMD EPYC)."]}